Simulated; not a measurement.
{"formula": "Cs4KMg3F12", "space_group": "Im-3m", "property": "electric field gradients and quadrupole couplings", "method": {"name": "r²SCAN", "program": "dft", "known_error": "In our tests on 74 crystals, none a known magnet or with a U, 83 quadrupole couplings lay typically 10% from the measured ones, but small ones can be far off, and in four salts with nearly degenerate d orbitals Fe's Mössbauer splittings were mostly 1.6 to 3 times too large."}, "notes": ["The gradients are for atoms at rest. Vzz is the tensor's principal value of largest size. A coupling is the size of eQVzz/h, for the isotope's tabulated quadrupole moment Q (Stone, IAEA, INDC(NDS)-0833, 2021). A site's number counts its element's sites in the structure's order.", "The gradients are those of the magnetic state, whose order, uneven filling of the orbitals or slight distortion can give a site a gradient or an asymmetry that the structure's symmetry forbids. Where it makes a site's atoms differ, the largest is given. An NQR line leaves out the hyperfine field of that order, which would split it.", "The remaining notes are on the crystal's structure and ground state.", "Without a U, r²SCAN can turn an insulating oxide or halide with moments into a metal.", "r²SCAN can give a metal moments that are too large, or that the real one lacks, and can choose the wrong order."], "caution": "Some of these results are doubtful; see the notes after them.", "values": {"sites": {"Cs": {"Vzz_1e21_V_per_m2": 4.93, "asymmetry": 0.0, "isotope": "133Cs", "quadrupole_coupling_size_MHz": 0.409, "highest_NQR_line_MHz": 0.088}, "K": {"Vzz_1e21_V_per_m2": 0.0}, "Mg": {"Vzz_1e21_V_per_m2": -3.95, "asymmetry": 0.0, "Vzz_axis": "along ⟨100⟩ (towards a neighbouring F)", "isotope": "25Mg", "quadrupole_coupling_size_MHz": 19.0, "highest_NQR_line_MHz": 5.7}, "F1": {"Vzz_1e21_V_per_m2": 3.74, "asymmetry": 0.0}, "F2": {"Vzz_1e21_V_per_m2": 0.58, "asymmetry": 0.0}}}, "structure": {"cell": {"a": 8.73}, "sites": [["Cs", "8c", 0.25, 0.25, 0.25], ["K", "2a", 0, 0, 0], ["Mg", "6b", 0, 0.5, 0.5], ["F", "12d", 0.25, 0, 0.5], ["F", "12e", 0.2848, 0, 0]], "relaxed_in": "r²SCAN", "starting_structure": "a calculated one from the Alexandria database"}, "ground_state": {"method": "r²SCAN", "program": "dft", "energy_above_hull_meV_per_atom": 71, "magnetic_order": "ferromagnetic", "kind_of_order_is_decided_in_this_method": false}, "notes_on_the_results": {"notes": ["Among the atoms of Mg, Vzz lies along 3 different directions.", "At Cs, F1 and F2, a coarser mesh of k-points may change the gradient by up to a quarter, or by 0.04 × 10²¹ V/m² where it is small.", "The remaining notes are on the crystal's structure and ground state.", "The magnetic order is undecided, since the lowest states are too close to rank with confidence.", "The ground state's Fermi level lies less than 0.1 eV below a gap of about 8.2 eV, with 1 hole between them for every 20 atoms. A functional without exact exchange, or a high symmetry, can spread out a carrier that the real crystal traps."]}, "run_times": {"this_property": ["r²SCAN single point with electric field gradients, 2 runs (20 atoms, spin-polarised): 14 s (7×7×7 k-mesh) and 20 s (9×9×9 k-mesh) on 16 vCPUs (AMD EPYC)."]}}